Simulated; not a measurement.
{"formula": "RbTbZnTe3", "space_group": "Cmcm", "property": "refractive index and optical absorption", "method": {"name": "r²SCAN+rVV10 by independent particles, moved to HSE06's gap, without excitons, local fields, phonons or spin–orbit coupling", "program": "our DFT code"}, "notes": ["If p, d or f levels of Te form a band edge, spin–orbit coupling mixes them, which can brighten a weak or forbidden transition, though not one that parity forbids, and can shrink the spread between polarisations. The 4f electrons of Tb are held in the core, so every transition from or to them is missing, and the real crystal can absorb light below these onsets.", "The onsets share the error of HSE06's gap. In our tests on six semiconductors with 4f electrons in the core, HSE06's gap was narrower than the measured one, mostly an edge of absorption, by 0.35 eV on average and by up to 0.6.", "The remaining notes are on the crystal's structure and ground state.", "Tb is calculated as trivalent, with its 4f electrons held in the core, so their moment and levels are left out. Its PAW file is pslibrary's, regenerated with an added f projector that was set by agreement with VASP.", "The gap in r²SCAN+rVV10 is typically 20 to 30% too narrow, by our tests.", "With spin–orbit coupling a gap in r²SCAN+rVV10 is usually too narrow, so it needn't be nearer the real one than the gap without.", "The ground state's values with spin–orbit coupling are our DFT code's without it, plus the changes that VASP finds in r²SCAN, since our DFT code can't add it with our PAW files that hold 4f electrons in the core."], "caution": "Some of these results are doubtful; see the notes after them.", "structure": {"cell": {"a": 4.382, "b": 15.953, "c": 11.621}, "sites": [["Rb", "4c", 0, 0.2527, 0.25], ["Tb", "4a", 0, 0, 0], ["Zn", "4c", 0, 0.5388, 0.25], ["Te", "4c", 0, 0.9356, 0.25], ["Te", "8f", 0, 0.3711, 0.56]], "relaxed_in": "r²SCAN+rVV10", "starting_structure": "a calculated one from the Open Quantum Materials Database"}, "values": {"refractive_index_at_long_wavelengths": 2.56, "electronic_permittivity": 6.55, "refractive_index_at_589_nm": 2.86, "refractive_index_at_589_nm_by_polarisation": {"along a": 3.01, "along b": 2.66, "along c": 2.9}, "birefringence_at_long_wavelengths": 0.168, "birefringence_at_589_nm": 0.344, "abbe_number": null, "onset_of_direct_absorption_at_1_per_μm_eV": 2.25, "onset_above_band_gap_eV": 0.2, "onset_of_direct_absorption_at_10_per_μm_eV": 2.81, "direct_absorption_at_589_nm_per_μm": 0.0086, "efficiency_of_an_ideal_solar_cell_0.5_μm_thick_by_direct_absorption_percent": 15.4}, "ground_state": {"method": "r²SCAN+rVV10", "program": "our DFT code", "energy_above_hull_meV_per_atom": 0, "magnetic_order_without_4f_moments": "none"}, "notes_on_the_results": {"notes": ["Every transition is moved up by 0.40 eV, which makes the least direct gap 2.08 eV, as in HSE06. The band gap in HSE06 is 2.04 eV, and without phonons nothing is absorbed between the two.", "The transition across r²SCAN+rVV10's least direct gap, at Γ, is forbidden or nearly so: its Kane energy 2|p|²/m is under 0.01 eV. The first transition at that point whose mean Kane energy is 1 eV or more lies 0.37 eV higher.", "Some polarisation reaches 1 per μm at 2.21 eV, and at 2.75 eV all of them do, a spread of 0.54 eV. By axis, it is first reached at 2.21 eV along a, 2.45 eV along b and 2.75 eV along c.", "Up to 9 eV, the mean ε₂, smoothed, has peaks of 11 at 3.8 eV, 8.6 at 4.6 eV and 9.0 at 6.3 eV.", "Light of 589 nm lies above the direct gap, so the index there is the real part of a complex one, which we haven't tested and which can change fast with the wavelength. The mean index rises by 0.3021 from 656 to 486 nm, for an Abbe number of 6.2, which doesn't count, since the crystal absorbs at or near those wavelengths.", "Sunlight (AM1.5G) offers 13.6 mA/cm² above the band gap of 2.04 eV, of which a film 500 nm thick on a mirror, with no reflection at its front, absorbs 9.6. With only the radiative loss of a perfect absorber with that gap, a film's efficiency would be 15.4%.", "Spin–orbit coupling, which is left out, narrows the least direct gap by an estimated 0.23 eV, and may move the onsets by as much. The absorption at 589 nm could then be much stronger.", "The remaining notes are on the crystal's structure and ground state.", "The ground state's band edges weren't searched for again with spin–orbit coupling, so its gap with that may be too wide."], "on_the_method": {"known_error": "We have no test with 4f electrons held in the core, and in our tests on 54 other crystals with direct gaps over 1.2 eV, it missed the refractive index measured below the gap by 3% on average."}}, "run_times": {"this_property": ["Our DFT code, HSE06 single point with band energies (12 atoms, 24 k-points, bands at 3 k-points): 2.6 min on 16 vCPUs (AMD EPYC).", "Our DFT code, r²SCAN+rVV10 single point with independent-particle optics, 2 runs (12 atoms, 40 k-points): 37 s (1 k-point for the optics, 35 empty bands) and 7.8 min (80 empty bands) on 4 vCPUs (AMD EPYC).", "Together these used 76 vCPU-minutes."]}}